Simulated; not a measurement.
{"formula": "Rb4HgCl6", "space_group": "R-3c", "property": "electric field gradients and quadrupole couplings", "method": {"name": "r²SCAN+rVV10", "program": "dft", "known_error": "These runs use's own PAW data, which differ from the ground state's."}, "notes": ["The gradients are for atoms at rest. Vzz is the tensor's principal value of largest size. A coupling is the size of eQVzz/h, for the isotope's tabulated quadrupole moment Q (Stone, IAEA, INDC(NDS)-0833, 2021). A site's number counts its element's sites in the structure's order.", "Spin–orbit coupling is left out, which can move the gradients at and beside Hg. In our tests it moved some heavy elements' by next to nothing, and Bi's in Bi₂Se₃ by over half.", "We haven't compared a gradient at Hg with measurement, so the known error doesn't cover it.", "The remaining notes are on the crystal's structure and ground state.", "The gap of a halide in r²SCAN+rVV10 is typically 25 to 35% too narrow, by our tests."], "structure": {"cell": {"a": 12.351, "c": 15.501}, "sites": [["Rb", "6a", 0, 0, 0.25], ["Rb", "18e", 0.3774, 0, 0.25], ["Hg", "6b", 0, 0, 0], ["Cl", "36f", 0.0301, 0.1919, 0.3992]], "relaxed_in": "r²SCAN+rVV10", "starting_structure": "a guess, made by putting other elements into another crystal's structure, and relaxing or resizing it with learned potentials"}, "values": {"sites": {"Rb1": {"Vzz_1e21_V_per_m2": -5.36, "asymmetry": 0.0, "isotope": "87Rb", "quadrupole_coupling_size_MHz": 17.3, "highest_NQR_line_MHz": 8.65}, "Rb2": {"Vzz_1e21_V_per_m2": -2.55, "asymmetry": 0.14, "isotope": "87Rb", "quadrupole_coupling_size_MHz": 8.24, "highest_NQR_line_MHz": 4.13}, "Hg": {"Vzz_1e21_V_per_m2": -0.071, "asymmetry": 0.0, "Vzz_axis": "along c", "isotope": "201Hg", "quadrupole_coupling_size_MHz": 0.663, "highest_NQR_line_MHz": 0.331}, "Cl": {"Vzz_1e21_V_per_m2": 8.41, "asymmetry": 0.14, "isotope": "35Cl", "quadrupole_coupling_size_MHz": 16.6, "highest_NQR_line_MHz": 8.33}}}, "ground_state": {"method": "r²SCAN+rVV10", "program": "dft", "energy_above_hull_meV_per_atom": 0, "magnetic_order": "none"}, "run_times": {"this_property": ["r²SCAN+rVV10 single point with electric field gradients (22 atoms, 54 k-points): 54 s on 4 vCPUs (Intel Xeon)."]}}